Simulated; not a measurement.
{"formula": "Tm2YbSe4", "space_group": "Pnma", "property": "orbital make-up of the electronic states", "method": {"name": "r²SCAN+rVV10, with Löwdin's projections of the states", "program": "our DFT code", "known_error": "In our tests on 61 crystals, our DFT code and VASP agreed within 0.05 eV on a centre and 1 point on a share nine times in ten, but another choice of orbitals often changes a share by 10 to 60% of itself, and typically moves a centre by 0.1 eV, or by 0.3 for an early metal's d and 0.7 for a metal's p."}, "notes": ["Our DFT code projects the states on free atoms' orbitals, made orthogonal by Löwdin's method, and our own script averages over energy, so counts and shares are approximate.", "A shell's centre is the mean energy of the middle 80% of its filled states, over all its element's atoms, and its marks are the means around their 10% and 90% points. Its count includes its share of the bonds, so a formally empty shell has one too.", "Energies are from the Fermi level, and states are counted down to −12 eV, or −17 for Tm 5d, Yb 5d and Se 4p. A shell may have gaps between its marks, so its centre is a mean and needn't be a level. Weight in a distant band can pull a mark far out, and the centre too.", "Densities of states are of both spins, and are converged to about 5%, except beside narrow peaks and in dips. Those at the Fermi level are averaged over about 0.1 eV, so beside a steep edge they take in its tail.", "Most metals' empty p shells aren't projected on, so their neighbours' counts and shares take in part of that weight.", "The d shells of Tm and Yb are wide enough to take in part of the neighbours' states, so their weight in the filled states and at the Fermi level can be too high.", "These states are calculated without spin–orbit coupling, which would split Se 4p and Yb 4f.", "The remaining notes are on the crystal's structure and ground state.", "Tm is calculated as trivalent, with its 4f electrons held in the core, so their moment and levels are left out. Its PAW file is pslibrary's, regenerated with an added f projector that was set by agreement with VASP.", "r²SCAN binds trivalent Yb too weakly, by about 0.6 eV for each Yb atom beyond its usual error, and divalent YbCl₂ by 0.4, in our tests against measurement."], "caution": "The crystal's structure or ground state is in some doubt; see the notes after the results.", "values": {"filled_shells": {"Tm 5d": {"electrons_per_atom": 1.8, "centre_eV": null, "lower_mark_eV": null, "upper_mark_eV": -2.6}, "Yb 5d": {"electrons_per_atom": 1.6, "centre_eV": null, "lower_mark_eV": null, "upper_mark_eV": -2.7}, "Yb 4f": {"electrons_per_atom": 13.8, "centre_eV": -0.09, "lower_mark_eV": -0.2, "upper_mark_eV": 0.0}, "Se 4p": {"electrons_per_atom": 4.7, "centre_eV": -3.86, "lower_mark_eV": -5.4, "upper_mark_eV": -2.6}}, "states_at_the_fermi_level_per_eV_per_atom": null, "mean_states_per_eV_per_atom_in_ranges_from_the_fermi_level": {"−1.5 to 0 eV": 1.33, "−0.3 to 0 eV": 6.67, "0 to 0.3 eV": 0.055, "0 to 1.5 eV": 0.29}, "shares_at_the_fermi_level_percent": {"Yb 4f": 98, "Tm 5d": 1, "Se 4p": 1}, "states_at_the_fermi_level_per_eV_per_atom_of_its_element": null}, "structure": {"cell": {"a": 13.216, "b": 3.961, "c": 13.452}, "sites": [["Tm", "4c", 0.1075, 0.25, 0.0793], ["Tm", "4c", 0.1481, 0.25, 0.6994], ["Yb", "4c", 0.3689, 0.25, 0.9144], ["Se", "4c", 0.0345, 0.25, 0.8789], ["Se", "4c", 0.2144, 0.25, 0.262], ["Se", "4c", 0.2563, 0.25, 0.5205], ["Se", "4c", 0.4709, 0.25, 0.1144]], "relaxed_in": "r²SCAN+rVV10", "starting_structure": "a calculated one from the Materials Project"}, "ground_state": {"method": "r²SCAN+rVV10", "program": "our DFT code", "energy_above_hull_meV_per_atom": 0, "magnetic_order_without_the_4f_moments_of_Tm": "none"}, "notes_on_the_results": {"notes": ["Part of Tm 5d lies far down, among the s bands, which pull its lower mark down to −13.1 eV, and can pull its centre too, which comes out at −4.93 eV, so neither is given as a value.", "Part of Yb 5d lies far down, among the s bands, which pull its lower mark down to −13.9 eV, and can pull its centre too, which comes out at −6.40 eV, so neither is given as a value.", "No value is given for the states at the Fermi level, since the states vary too steeply with energy there for an average to describe them.", "Within 1.5 eV of the Fermi level the density of states, per eV and atom and averaged over about 0.1 eV, is highest (9.65) at −0.10 eV. It stays above half of that from −0.18 to +0.03 eV. Unaveraged, it is under 0.002, as in a gap or a very light band, from about −1.67 to −0.32 eV.", "The remaining notes are on the crystal's structure and ground state.", "r²SCAN puts ytterbium's filled 4f states too high, which often closes a gap. In that functional the crystal's electrons nearly fill whole bands, so the real one may well be a semiconductor."]}, "run_times": {"this_property": ["Our DFT code, r²SCAN+rVV10 single point with density of states (28 atoms, 81 k-points, 425-point k-mesh for the density of states): 2.4 min on 16 vCPUs (AMD EPYC)."]}}